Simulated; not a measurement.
{"formula": "K6CuF12", "space_group": "R-3", "property": "refractive index and optical absorption", "method": {"name": "r²SCAN by independent particles, moved to HSE06's gap, without excitons, local fields, phonons or spin–orbit coupling", "program": "dft", "known_error": "We have no test on magnets, and in our tests on 54 other crystals with direct gaps over 1.2 eV, it missed the refractive index measured below the gap by 3% on average."}, "notes": ["The onsets share the error of HSE06's gap. In our tests on 44 magnetic insulators of 3d metals, HSE06 missed the measured gap, mostly an edge of absorption, by 0.7 eV on average, and was usually too wide.", "Coordinates of k are in the reciprocal axes of the conventional cell.", "The remaining notes are on the crystal's structure and ground state.", "r²SCAN can choose the wrong magnetic order, or give one to a crystal that really has none."], "caution": "Some of these results are doubtful; see the notes after them.", "values": {"refractive_index_at_long_wavelengths": 1.46, "electronic_permittivity": 2.12, "refractive_index_at_589_nm": 1.48, "refractive_index_at_589_nm_by_polarisation": {"across c": 1.48, "along c": 1.5}, "birefringence_at_long_wavelengths": 0.017, "birefringence_at_589_nm": 0.021, "abbe_number": 22, "onset_of_direct_absorption_at_1_per_μm_eV": 3.75, "onset_above_band_gap_eV": 0.73, "onset_of_direct_absorption_at_10_per_μm_eV": 5.0, "direct_absorption_at_589_nm_per_μm": 0, "efficiency_of_an_ideal_solar_cell_0.5_μm_thick_by_direct_absorption_percent": 0.9}, "structure": {"cell": {"a": 10.778, "c": 10.213}, "sites": [["K", "18f", 0.0574, 0.486, 0.3292], ["Cu", "3a", 0, 0, 0], ["F", "18f", 0.0328, 0.1606, 0.8959], ["F", "18f", 0.0668, 0.4938, 0.0618]], "relaxed_in": "r²SCAN", "starting_structure": "a calculated one from the Alexandria database"}, "ground_state": {"method": "r²SCAN", "program": "dft", "energy_above_hull_meV_per_atom": 47, "magnetic_order": "ferromagnetic"}, "notes_on_the_results": {"notes": ["Every transition is moved up by 1.88 eV, which makes the least direct gap 3.28 eV, as in HSE06. The band gap in HSE06 is 3.02 eV, and without a phonon or the flip of a spin nothing is absorbed between the two.", "The transition across r²SCAN's least direct gap, at the zone-boundary point k = (0, 1, 0.5), is forbidden or nearly so: its Kane energy 2|p|²/m is under 0.01 eV. The first transition at that point whose mean Kane energy is 1 eV or more lies 2.33 eV higher.", "Direct absorption that is under 1 per μm, but can still matter in a thick piece, begins at the least direct gap of 3.28 eV.", "Some polarisation reaches 1 per μm at 3.43 eV, but from 3.94 to 4.26 eV none does, and only at 4.29 eV do they all. By axis, it is first reached at 4.29 eV across c and 3.43 eV along c. In between, the strongest absorption falls back to 0.00 per μm, at 4.14 eV.", "Up to 10 eV, the mean ε₂, smoothed by 0.1 eV, has peaks of 0.32 at 4.5 eV, 3.7 at 5.5 eV and 2.8 at 6.5 eV.", "Sunlight (AM1.5G) offers 1.8 mA/cm² above the band gap of 3.02 eV, of which a film 500 nm thick on a mirror, with no reflection at its front, absorbs 0.4 by direct transitions. With only the radiative loss of a perfect absorber with that gap, a film's efficiency would be 0.9%. That is as uncertain as the absorption near the edge.", "The shift exceeds the gap that it corrects, so the strength of the absorption near the edge is uncertain. Where that absorption is strong, the index is uncertain too, even at long wavelengths. In a magnet one shift for all transitions is crude, and those within an ion's own shell, which colour many such crystals, are missing.", "A weaker band lies below the main absorption, and the onset at 1 per μm may be either's.", "The remaining notes are on the crystal's structure and ground state.", "Without a U, the gap in r²SCAN of a compound with moments on an open d shell can be several times too narrow."]}, "run_times": {"this_property": ["HSE06 single point with band energies (19 atoms, 3×3×3 k-mesh, bands at 3 k-points, spin-polarised): 27 s on 16 vCPUs (AMD EPYC).", "r²SCAN single point with independent-particle optics (19 atoms, 128 k-points, 149 bands, k·p interpolation between the k-points, spin-polarised): 46 s on 16 vCPUs (Intel Xeon).", "r²SCAN single point with independent-particle optics (19 atoms, 128 k-points, 1 k-point for the optics, 27 empty bands, spin-polarised): 47 s on 16 vCPUs (Intel Xeon).", "Together these used 32 vCPU-minutes."]}}